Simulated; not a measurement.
{"series": "Guests put into the same voids of amorphous Pd₈₀Si₂₀, in which only the guest changes", "guest": "Au", "host": "amorphous Pd₈₀Si₂₀", "what": "One extra Au atom, put in turn into each cell's roomiest void and the roomiest that lies 4.5 Å or more from that, and the lowest way that was found out of the place in which it comes to rest. That can be the site of a host atom, which it has pushed away. These are single hops, often uphill or with neighbours moving too, and not a path across the film.", "method": "Plane-wave PAW DFT in our DFT code, in neutral cells at the host's own lattice, with a Gaussian smearing of 0.1 eV and no vibrational terms. r²SCAN relaxed the atoms to about 0.025 eV/Å, and ran climbing-image elastic bands to 0.06, at the one k-point (¼, ¼, ¼) and without the program's default test that a top has only one unstable direction. Its energies are single points with a search for lower electronic states, on a shifted 2×2×2 mesh, with a smooth cutoff centred on 510 eV, and are extrapolated to no smearing. PBEsol and RPBE have the same structures, scaled to the host's volume in that functional, with no relaxation or search of their own, so a very low barrier can come out negative. They start from r²SCAN's state, or for a foreign guest from V to Ni afresh, with a moment on it.", "search": "The learned potential PET-MAD-S 1.6 let the guest fall, up to six times, to any lower state that it found within 2 Å or behind a barrier under 0.3 eV. It then pulled it in up to 16 directions until it rested in a well 2 Å or more away, and relaxed up to six of those paths. r²SCAN ran up to four of the lowest. From r²SCAN's start, another learned potential then made bands to up to 32 points around the guest, and r²SCAN ran up to three of the lowest. Where r²SCAN met a lower start, both searches proposed again from there, for up to six rounds in all. r²SCAN's lowest band from the last start that moves the guest 1.8 Å or more is given, with any that ends in a well preferred. In 2 of the voids a like guest's result pointed to a much lower path or site, so its path, or its whole structure with this guest in its place, was tried too, with more rounds from any lower start. ", "definitions": "The solution energy is the cell's with the guest, less the host's and that of an atom of the guest's element. Where the host relaxed to a lower state once the guest was taken out, that state is the reference (host_settled_by_eV). The barrier is the path's top over its start, and the top over the element is the sum of those two. Any settling of the glass along the path counts in its top and end. An element's reference is its crystal, relaxed in each functional: face-centred cubic Au. A rate is (kT/h) exp(−barrier/kT), with that prefactor assumed, for a guest that is already at the start. It ignores the hop back, and so is no rate of diffusion. Neighbours lie within 0.45 Å of the sum of the two covalent radii. Charges and volumes are Bader's, and are null where the program warned of unstable basins at or beside the guest, and for Be, whose charges proved erratic. Moments are Hirshfeld's, and in a host that is otherwise no magnet a small one on the cell alone may be an artefact. atoms_near lists those within 3.6 Å of the guest, by their x, y and z from it in Å. band is at the one k-point, and gives each image's distance of the guest from its start in Å, and its energy in eV. Of the other bands, an unfinished one was usually stopped as too high, so its top is no saddle, and one to no well ends under 0.05 eV below its top. band's_warnings are the program's own codes. estimated_change_at_a_relaxed_volume_eV comes from the pressures and the bulk modulus, and isn't included in any value.", "lab_check": "This missed its check. In 16 scored cases in Pd–Cu–Si and Fe–Ni–B glasses, the main method's mean barrier was on average 58% from the measured activation energy of diffusion (as tabulated by Faupel et al., Rev. Mod. Phys., 2003), and too low in all, where our mark was 25%. So these single hops' barriers and rates shouldn't be taken for those of long-range diffusion. Changes between guests in one glass were off by a mean of 0.84 eV, or 95% of their measured size, and 29 of the 45 over 0.3 eV had the right sign. No solution energy was checked.", "known_errors": "Sites differ, so in nitrides and carbides a case's mean solution energy has a standard error of about 0.24 eV (34% of its typical size), and its mean barrier one of 0.23 eV (18%). In other hosts those are 0.16 eV (26%) and 0.18 eV (16%). A missed path leaves a barrier too high, and a missed site leaves a solution energy too high and usually its barrier too low. A settling of the glass that no run exposed counts as binding, and leaves a solution energy too low. The later rounds of the search lowered the first round's top by over 0.1 eV in 161 of 791 voids. In 5% of hops the motion across the top is chiefly the host's, so the barrier of the guest's own step may differ. In 15 cases, a search twice as hard from another seed moved 90 solution energies by a mean of 0.24 eV (31% of their mean size): 22 down and 14 up by over 0.1 eV, and at worst by 2.0. It moved 88 barriers by a mean of 0.29 eV (22% of their mean size): 22 down and 24 up by over 0.1 eV, and at worst by 2.5. It moved those 15 cases' mean barriers by a mean of 0.16 eV (12% of their mean size). Going from the one k-point to the mesh moved 1309 barriers of voids and vacancies by a mean of 0.05 eV (5% of their mean size), and a 3×3×3 mesh then moved 16 voids' barriers by a mean of 0.02 eV (1% of their mean size). VASP's r²SCAN, on the same structures, differed from 23 barriers by a mean of 0.005 eV (0.5% of their mean size). The test of a top's order left 13 voids' barriers unchanged, 12 of them in metallic glasses. Three more, in trial cells of nitrides, gave no comparison, as the repeat found a lower start. No larger cell was tried.", "the_host": {"cells": "3 periodic cells with no surface, chosen from four or five for a low energy and no strong Bragg peak, though so small a cell can be partly ordered or demixed. Learned potentials quenched them from the melt (NEP89, under 1 GPa, at about 2 and 8 K/ps). The learned PET-MAD-S 1.6 annealed each briefly and kept whichever of 490 or more local disturbances, swaps of unlike atoms among them, lowered it, and r²SCAN relaxed it to about zero stress. Such a glass can still settle further, and a deposited film can be more porous, less pure or crystalline.", "atoms_in_a_cell": {"Pd": 80, "Si": 20}, "in_r²SCAN_without_spin": {"density_g_cm3": 10.2, "one_cell's_rough_bulk_modulus_GPa": 170, "states_at_the_Fermi_level_per_eV_and_atom": 0.42, "mean_Bader_charges_e": {"Pd": -0.27, "Si": 1.08}}}, "over_the_voids": {"solution_energy_eV": {"count": 6, "mean": {"r²SCAN": 0.46, "PBEsol": 0.39, "RPBE": 0.45}, "r²SCAN's_range": [0.13, 0.72], "r²SCAN's_standard_error": 0.09, "methods'_agreement_beyond_0.05_eV": {"on_each_member's_sign": {"agree": 6, "disagree": 0}, "on_each_pair's_order": {"agree": 11, "disagree": 1, "too_close_to_tell": 3}}}, "barrier_eV": {"count": 6, "mean": {"r²SCAN": 1.05, "PBEsol": 1.14, "RPBE": 0.94}, "r²SCAN's_range": [0.45, 1.58], "r²SCAN's_standard_error": 0.16, "methods'_agreement_beyond_0.05_eV": {"on_each_member's_sign": {"agree": 6, "disagree": 0}, "on_each_pair's_order": {"agree": 14, "disagree": 0, "too_close_to_tell": 1}}}, "top_over_the_element_eV": {"count": 6, "mean": {"r²SCAN": 1.51, "PBEsol": 1.52, "RPBE": 1.39}, "r²SCAN's_range": [1.17, 1.9], "r²SCAN's_standard_error": 0.11, "methods'_agreement_beyond_0.05_eV": {"on_each_member's_sign": {"agree": 6, "disagree": 0}, "on_each_pair's_order": {"agree": 13, "disagree": 1, "too_close_to_tell": 1}}}}, "voids": [{"cell": 1, "took_the_site_of_a_host_atom": "Pd", "solution_energy_eV": {"r²SCAN": 0.13, "PBEsol": 0.06, "RPBE": 0.14}, "barrier_eV": {"r²SCAN": 1.24, "PBEsol": 1.4, "RPBE": 1.12}, "top_over_the_element_eV": {"PBEsol": 1.46, "RPBE": 1.26}, "end_over_start_eV": {"r²SCAN": 1.18, "PBEsol": 1.3, "RPBE": 1.05}, "log10_of_the_hop's_rate_per_s": {"100 °C": {"r²SCAN": -3.9, "PBEsol": -6.0, "RPBE": -2.3, "spread": 3.7}, "400 °C": {"r²SCAN": 3.8, "PBEsol": 2.7, "RPBE": 4.7, "spread": 2.0}}, "in_r²SCAN": {"start's_distance_from_the_void_Å": 2.3, "at_the_start": {"neighbours": {"Pd": {"count": 10, "shortest_Å": 2.65, "mean_Å": 2.87}, "Si": {"count": 1, "shortest_Å": 2.45, "mean_Å": 2.45}}, "charge_e": -0.38, "volume_Å³": 18.9, "moment_μB": 0.0}, "host_atoms_displaced_over_1_Å_at_the_start": {"Pd": 3, "Si": 1}, "rise_in_the_cell's_pressure_on_insertion_GPa": 1.99, "estimated_change_at_a_relaxed_volume_eV": {"solution_energy": -0.11, "barrier": -0.09}, "at_the_top": {"neighbours": {"Pd": {"count": 8, "shortest_Å": 2.62, "mean_Å": 2.76}, "Si": {"count": 1, "shortest_Å": 2.59, "mean_Å": 2.59}}, "charge_e": -0.27, "volume_Å³": 18.3, "moment_μB": 0.0, "atoms_near": "Si -1.52 1.84 -1.00; Pd -2.01 1.11 1.27; Pd -0.11 -2.47 -1.08; Pd 1.38 -0.09 -2.32; Pd 2.16 -1.21 1.11; Pd 1.08 2.41 -0.88; Pd -0.54 -1.94 1.97; Pd 0.61 0.52 2.71; Pd -2.09 -0.36 -1.95; Si 2.83 0.62 -0.57; Pd -2.57 -2.31 0.00"}, "moving_most_across_the_top": "Pd, 2.7 Å from the guest", "at_the_end": {"neighbours": {"Pd": {"count": 9, "shortest_Å": 2.63, "mean_Å": 2.77}, "Si": {"count": 1, "shortest_Å": 2.57, "mean_Å": 2.57}}, "charge_e": -0.27, "volume_Å³": 17.8, "moment_μB": 0.0}, "jump_Å": 2.14, "neighbours_left_behind": 4, "other_atoms_that_moved_over_1_Å": ["Pd 1.9", "Pd 1.4"], "band": [[0.0, 0.0], [0.2, 0.14], [0.5, 0.59], [0.8, 0.97], [1.1, 1.24], [1.6], [1.9, 1.35], [1.9, 1.34], [2.0, 1.29], [2.1, 1.23], [2.1, 1.22]], "other_bands'_tops_eV": ["1.37", "2.14", "2.42", "2.29 (unfinished)"], "moved_with_spin": false, "rise_in_the_cell's_pressure_from_start_to_top_GPa": 0.71}}, {"cell": 1, "doubts": ["Some of these results are doubtful; see the notes after them."], "solution_energy_eV": {"r²SCAN": 0.4, "PBEsol": 0.35, "RPBE": 0.38}, "barrier_eV": {"r²SCAN": 1.25, "PBEsol": 1.26, "RPBE": 1.16}, "top_over_the_element_eV": {"r²SCAN": 1.65, "PBEsol": 1.61, "RPBE": 1.53}, "end_over_start_eV": {"r²SCAN": 0.87, "PBEsol": 1.02, "RPBE": 0.79}, "log10_of_the_hop's_rate_per_s": {"100 °C": {"r²SCAN": -4.0, "PBEsol": -4.1, "RPBE": -2.7, "spread": 1.4}, "400 °C": {"r²SCAN": 3.8, "PBEsol": 3.7, "RPBE": 4.5, "spread": 0.8}}, "in_r²SCAN": {"start's_distance_from_the_void_Å": 0.9, "at_the_start": {"neighbours": {"Pd": {"count": 9, "shortest_Å": 2.63, "mean_Å": 2.76}, "Si": {"count": 2, "shortest_Å": 2.55, "mean_Å": 2.67}}, "charge_e": -0.29, "volume_Å³": 17.4, "moment_μB": 0.0, "atoms_near": "Si -2.21 0.09 1.26; Pd 0.85 -2.47 0.35; Pd -1.50 2.22 0.32; Pd -1.09 0.77 -2.37; Pd 1.63 1.27 1.79; Pd 1.65 2.04 -0.85; Pd -1.63 -1.82 -1.29; Si 1.60 -1.02 2.04; Pd 1.10 -0.91 -2.41; Pd -0.83 -1.41 2.32; Pd 2.89 -0.54 -0.31; Si -0.33 2.84 -1.81; Pd -3.37 0.35 -0.71"}, "host_atoms_displaced_over_1_Å_at_the_start": {"Si": 1}, "rise_in_the_cell's_pressure_on_insertion_GPa": 2.09, "estimated_change_at_a_relaxed_volume_eV": {"solution_energy": -0.12, "barrier": -0.05}, "at_the_top": {"neighbours": {"Pd": {"count": 8, "shortest_Å": 2.59, "mean_Å": 2.75}, "Si": {"count": 2, "shortest_Å": 2.45, "mean_Å": 2.47}}, "charge_e": -0.52, "volume_Å³": 18.0, "moment_μB": 0.0, "atoms_near": "Si -2.41 -0.38 -0.16; Si 0.24 1.66 1.85; Pd 0.76 -0.09 -2.48; Pd 0.32 -2.19 1.58; Pd 2.44 0.09 1.23; Pd -1.58 -0.07 2.26; Pd 0.61 2.44 -1.18; Pd -1.76 2.11 0.44; Pd 1.82 -1.96 -0.77; Pd -1.07 -2.41 -1.07; Pd 2.97 1.02 -1.41"}, "moving_most_across_the_top": "Pd, 3.6 Å from the guest", "at_the_end": {"neighbours": {"Pd": {"count": 8, "shortest_Å": 2.64, "mean_Å": 2.76}, "Si": {"count": 2, "shortest_Å": 2.54, "mean_Å": 2.54}}, "charge_e": -0.4, "volume_Å³": 18.1, "moment_μB": 0.0}, "jump_Å": 2.88, "neighbours_left_behind": 7, "other_atoms_that_moved_over_1_Å": ["Pd 2.2", "Pd 1.9", "Pd 1.9", "Pd 1.5", "Pd 1.2", "Si 1.2", "Pd 1.1", "Pd 1.1", "Pd 1.0"], "band": [[0.0, 0.0], [0.2, 0.28], [0.5, 0.63], [0.9, 0.78], [1.2, 0.73], [1.6, 0.88], [2.2, 0.93], [2.4, 1.0], [2.5, 1.14], [2.7, 1.13], [2.9, 0.85]], "other_bands'_tops_eV": ["1.18", "1.52", "1.66 (unfinished)", "1.76 (unfinished)", "1.84 (unfinished)"], "moved_with_spin": false, "rise_in_the_cell's_pressure_from_start_to_top_GPa": 0.4}, "notes_on_the_results": {"doubts": ["The motion across the top is chiefly that of other atoms, so the barrier of the hopping atom's own step may differ."]}}, {"cell": 2, "solution_energy_eV": {"r²SCAN": 0.54, "PBEsol": 0.46, "RPBE": 0.52}, "barrier_eV": {"r²SCAN": 0.81, "PBEsol": 1.0, "RPBE": 0.71}, "top_over_the_element_eV": {"r²SCAN": 1.35, "PBEsol": 1.47, "RPBE": 1.23}, "end_over_start_eV": {"r²SCAN": 0.76, "PBEsol": 0.98, "RPBE": 0.66}, "log10_of_the_hop's_rate_per_s": {"100 °C": {"r²SCAN": 2.0, "PBEsol": -0.6, "RPBE": 3.3, "spread": 3.9}, "400 °C": {"r²SCAN": 7.1, "PBEsol": 5.6, "RPBE": 7.8, "spread": 2.2}}, "in_r²SCAN": {"start's_distance_from_the_void_Å": 0.4, "at_the_start": {"neighbours": {"Pd": {"count": 10, "shortest_Å": 2.67, "mean_Å": 2.8}, "Si": {"count": 2, "shortest_Å": 2.58, "mean_Å": 2.62}}, "charge_e": -0.31, "volume_Å³": 17.1, "moment_μB": 0.0, "atoms_near": "Si 0.39 -1.22 -2.24; Si 1.18 2.25 -0.80; Pd -0.39 0.52 2.59; Pd -0.33 -2.63 -0.36; Pd 2.38 -0.95 -0.82; Pd -1.28 1.56 -1.78; Pd -0.42 2.58 0.91; Pd -2.63 0.43 0.81; Pd 2.24 1.11 1.25; Pd -2.09 -1.09 -1.67; Pd 1.32 -1.90 1.79; Pd 1.34 0.92 -2.72; Si -0.74 -1.81 2.99"}, "host_atoms_displaced_over_1_Å_at_the_start": {"Pd": 2, "Si": 2}, "rise_in_the_cell's_pressure_on_insertion_GPa": 1.99, "estimated_change_at_a_relaxed_volume_eV": {"solution_energy": -0.11, "barrier": -0.08}, "at_the_top": {"neighbours": {"Pd": {"count": 9, "shortest_Å": 2.68, "mean_Å": 2.78}, "Si": {"count": 1, "shortest_Å": 2.45, "mean_Å": 2.45}}, "charge_e": -0.29, "volume_Å³": 17.7, "moment_μB": 0.0, "atoms_near": "Si 0.51 -0.43 2.36; Pd -1.24 -0.05 -2.38; Pd 0.68 1.91 1.77; Pd 0.59 -2.03 -1.70; Pd 2.47 -0.63 0.95; Pd -1.92 1.93 -0.08; Pd -2.36 -1.38 0.42; Pd 0.31 2.06 -1.83; Pd -0.01 -2.56 1.36; Pd -1.77 0.65 2.44; Si 1.17 -0.01 -3.07; Si 1.98 -2.77 0.00; Pd 2.99 0.33 -1.61; Si -1.92 -2.27 -1.79"}, "moving_most_across_the_top": "Pd, 2.8 Å from the guest", "at_the_end": {"neighbours": {"Pd": {"count": 9, "shortest_Å": 2.65, "mean_Å": 2.75}, "Si": {"count": 1, "shortest_Å": 2.43, "mean_Å": 2.43}}, "charge_e": -0.31, "volume_Å³": 17.2, "moment_μB": 0.0}, "jump_Å": 2.15, "neighbours_left_behind": 6, "other_atoms_that_moved_over_1_Å": ["Pd 2.0", "Pd 1.1", "Pd 1.1", "Pd 1.1"], "band": [[0.0, 0.0], [0.1, 0.05], [0.3, 0.15], [0.6, 0.24], [0.8, 0.36], [1.1, 0.6], [1.5, 0.75], [1.7, 0.78], [1.9, 0.76], [2.1, 0.72], [2.1, 0.71]], "other_bands'_tops_eV": ["0.89", "1.70", "0.93 (unfinished)", "0.99 (unfinished)", "1.21 (unfinished)"], "moved_with_spin": false, "rise_in_the_cell's_pressure_from_start_to_top_GPa": 0.62}}, {"cell": 2, "took_the_site_of_a_host_atom": "Pd", "solution_energy_eV": {"r²SCAN": 0.62, "PBEsol": 0.62, "RPBE": 0.55}, "barrier_eV": {"r²SCAN": 0.98, "PBEsol": 1.06, "RPBE": 0.86}, "top_over_the_element_eV": {"r²SCAN": 1.59, "PBEsol": 1.68, "RPBE": 1.4}, "end_over_start_eV": {"r²SCAN": 0.13, "PBEsol": 0.28, "RPBE": 0.15}, "log10_of_the_hop's_rate_per_s": {"100 °C": {"r²SCAN": -0.3, "PBEsol": -1.5, "RPBE": 1.3, "spread": 2.8}, "400 °C": {"r²SCAN": 5.8, "PBEsol": 5.2, "RPBE": 6.7, "spread": 1.5}}, "in_r²SCAN": {"start's_distance_from_the_void_Å": 1.9, "at_the_start": {"neighbours": {"Pd": {"count": 9, "shortest_Å": 2.69, "mean_Å": 2.84}, "Si": {"count": 1, "shortest_Å": 2.55, "mean_Å": 2.55}}, "charge_e": -0.31, "volume_Å³": 18.8, "moment_μB": 0.0, "atoms_near": "Si -0.95 -1.26 -2.00; Pd 0.66 2.53 0.62; Pd 1.96 -1.87 -0.30; Pd -1.92 0.72 1.85; Pd -1.89 1.94 -0.71; Pd 1.16 -0.37 -2.55; Pd -2.32 -1.64 0.23; Pd 0.41 -1.97 2.03; Pd 2.72 0.95 -0.80; Pd 2.37 0.12 1.96; Pd -0.30 -3.18 -0.54; Pd 0.84 2.52 -2.06; Pd -1.11 0.90 -3.26"}, "host_atoms_displaced_over_1_Å_at_the_start": {"Pd": 3}, "rise_in_the_cell's_pressure_on_insertion_GPa": 2.15, "estimated_change_at_a_relaxed_volume_eV": {"solution_energy": -0.13, "barrier": -0.08}, "at_the_top": {"neighbours": {"Pd": {"count": 9, "shortest_Å": 2.53, "mean_Å": 2.75}, "Si": {"count": 1, "shortest_Å": 2.47, "mean_Å": 2.47}}, "charge_e": -0.38, "volume_Å³": 17.8, "moment_μB": 0.0, "atoms_near": "Si 0.24 -0.67 2.36; Pd -1.02 -0.41 -2.28; Pd 2.38 -0.40 0.85; Pd -0.41 2.40 -0.99; Pd -0.71 1.59 2.02; Pd -0.07 -2.55 0.91; Pd -2.68 0.56 0.21; Pd 1.16 -2.06 -1.47; Pd 1.78 0.58 -2.32; Pd 1.82 2.25 1.09; Pd -2.06 -1.25 2.41"}, "moving_most_across_the_top": "the guest", "at_the_end": {"neighbours": {"Pd": {"count": 9, "shortest_Å": 2.71, "mean_Å": 2.8}, "Si": {"count": 1, "shortest_Å": 2.45, "mean_Å": 2.45}}, "charge_e": -0.36, "volume_Å³": 18.4, "moment_μB": 0.0}, "jump_Å": 2.56, "neighbours_left_behind": 4, "other_atoms_that_moved_over_1_Å": ["Pd 2.9", "Pd 2.1", "Si 1.8", "Pd 1.6", "Pd 1.6", "Si 1.4", "Pd 1.2", "Pd 1.1"], "band": [[0.0, 0.0], [0.3, 0.08], [0.6, 0.14], [1.1, 0.25], [1.5, 0.55], [1.8, 0.88], [1.9, 0.75], [2.1, 0.7], [2.3, 0.7], [2.5, 0.27], [2.6, -0.02]], "other_bands'_tops_eV": ["0.94", "1.10 (unfinished)", "1.76 (unfinished)", "2.39 (unfinished)"], "moved_with_spin": false, "rise_in_the_cell's_pressure_from_start_to_top_GPa": 0.61}}, {"cell": 3, "took_the_site_of_a_host_atom": "Pd", "solution_energy_eV": {"r²SCAN": 0.32, "PBEsol": 0.37, "RPBE": 0.34}, "barrier_eV": {"r²SCAN": 1.58, "PBEsol": 1.61, "RPBE": 1.41}, "top_over_the_element_eV": {"r²SCAN": 1.9, "PBEsol": 1.99, "RPBE": 1.76}, "end_over_start_eV": {"r²SCAN": 1.16, "PBEsol": 1.09, "RPBE": 1.02}, "log10_of_the_hop's_rate_per_s": {"100 °C": {"r²SCAN": -8.4, "PBEsol": -8.9, "RPBE": -6.2, "spread": 2.7}, "400 °C": {"r²SCAN": 1.3, "PBEsol": 1.1, "RPBE": 2.6, "spread": 1.5}}, "in_r²SCAN": {"start's_distance_from_the_void_Å": 3.2, "at_the_start": {"neighbours": {"Pd": {"count": 10, "shortest_Å": 2.64, "mean_Å": 2.84}, "Si": {"count": 1, "shortest_Å": 2.52, "mean_Å": 2.52}}, "charge_e": -0.29, "volume_Å³": 18.3, "moment_μB": 0.0, "atoms_near": "Si -2.31 0.67 0.74; Pd 0.32 -0.69 -2.53; Pd 1.76 0.01 2.04; Pd -0.61 2.18 1.48; Pd -0.13 -2.09 1.78; Pd 2.17 -1.76 -0.31; Pd -2.17 0.83 -1.60; Pd 2.03 2.11 0.19; Pd -2.46 -1.58 -0.30; Pd 0.25 2.16 -2.01; Pd -0.20 -3.10 -0.59; Pd -0.54 0.19 3.52"}, "host_atoms_displaced_over_1_Å_at_the_start": {"Pd": 22, "Si": 7}, "rise_in_the_cell's_pressure_on_insertion_GPa": 2.24, "estimated_change_at_a_relaxed_volume_eV": {"solution_energy": -0.15, "barrier": -0.1}, "at_the_top": {"neighbours": {"Pd": {"count": 8, "shortest_Å": 2.59, "mean_Å": 2.83}, "Si": {"count": 2, "shortest_Å": 2.56, "mean_Å": 2.68}}, "charge_e": -0.33, "volume_Å³": 19.3, "moment_μB": 0.0}, "moving_most_across_the_top": "the guest", "at_the_end": {"neighbours": {"Pd": {"count": 10, "shortest_Å": 2.6, "mean_Å": 2.86}, "Si": {"count": 1, "shortest_Å": 2.32, "mean_Å": 2.32}}, "charge_e": -0.47, "volume_Å³": 18.4, "moment_μB": 0.0}, "jump_Å": 3.04, "neighbours_left_behind": 8, "other_atoms_that_moved_over_1_Å": ["Pd 1.5", "Pd 1.5", "Pd 1.3", "Si 1.2", "Pd 1.1", "Pd 1.0"], "band": [[0.0, 0.0], [0.1, 0.36], [0.2, 0.49], [0.3, 0.41], [0.3, 0.54], [0.4, 0.45], [0.8, 0.86], [1.8, 1.48], [2.9, 1.14], [3.0, 1.14], [3.0, 1.05]], "other_bands'_tops_eV": ["1.57", "1.79", "1.84", "1.84", "1.88 (unfinished)", "2.10 (unfinished)"], "moved_with_spin": false, "rise_in_the_cell's_pressure_from_start_to_top_GPa": 0.7}}, {"cell": 3, "took_the_site_of_a_host_atom": "Si", "solution_energy_eV": {"r²SCAN": 0.72, "PBEsol": 0.45, "RPBE": 0.75}, "barrier_eV": {"r²SCAN": 0.45, "PBEsol": 0.49, "RPBE": 0.39}, "top_over_the_element_eV": {"r²SCAN": 1.17, "PBEsol": 0.94, "RPBE": 1.14}, "end_over_start_eV": {"r²SCAN": 0.25, "PBEsol": 0.34, "RPBE": 0.17}, "log10_of_the_hop's_rate_per_s": {"100 °C": {"r²SCAN": 6.8, "PBEsol": 6.3, "RPBE": 7.6, "spread": 1.3}, "400 °C": {"r²SCAN": 9.8, "PBEsol": 9.5, "RPBE": 10.2, "spread": 0.7}}, "in_r²SCAN": {"start's_distance_from_the_void_Å": 2.6, "at_the_start": {"neighbours": {"Pd": {"count": 8, "shortest_Å": 2.61, "mean_Å": 2.75}, "Si": {"count": 2, "shortest_Å": 2.56, "mean_Å": 2.6}}, "charge_e": -0.39, "volume_Å³": 17.9, "moment_μB": 0.0, "atoms_near": "Si -0.39 2.21 1.22; Pd -0.40 0.23 2.57; Pd 0.54 1.76 -1.86; Si 1.24 -1.70 1.60; Pd -2.50 -0.89 -0.54; Pd 0.85 -2.48 -0.72; Pd -0.45 -0.89 -2.54; Pd 2.45 1.35 0.51; Pd 2.29 -0.31 -1.68; Pd -1.02 -2.40 1.25; Pd -2.05 2.22 -1.33; Pd -2.67 1.54 1.21"}, "host_atoms_displaced_over_1_Å_at_the_start": {"Pd": 8, "Si": 2}, "rise_in_the_cell's_pressure_on_insertion_GPa": 1.61, "estimated_change_at_a_relaxed_volume_eV": {"solution_energy": -0.08, "barrier": -0.03}, "at_the_top": {"neighbours": {"Pd": {"count": 8, "shortest_Å": 2.61, "mean_Å": 2.77}, "Si": {"count": 1, "shortest_Å": 2.45, "mean_Å": 2.45}}, "charge_e": -0.39, "volume_Å³": 18.3, "moment_μB": 0.0}, "moving_most_across_the_top": "the guest", "at_the_end": {"neighbours": {"Pd": {"count": 10, "shortest_Å": 2.65, "mean_Å": 2.83}, "Si": {"count": 1, "shortest_Å": 2.42, "mean_Å": 2.42}}, "charge_e": -0.4, "volume_Å³": 18.3, "moment_μB": 0.0}, "jump_Å": 2.06, "neighbours_left_behind": 3, "other_atoms_that_moved_over_1_Å": ["Pd 2.0", "Si 1.5"], "band": [[0.0, 0.0], [0.2, 0.08], [0.5, 0.33], [0.7, 0.48], [1.1], [1.5, 0.5], [1.7, 0.44], [1.8, 0.46], [1.9, 0.43], [2.0, 0.34], [2.1, 0.29]], "other_bands'_tops_eV": ["0.71", "0.72", "0.70 (unfinished)", "1.19 (unfinished)", "1.26 (unfinished)"], "moved_with_spin": false, "rise_in_the_cell's_pressure_from_start_to_top_GPa": 0.27}}], "run_times": ["a search for paths on the learned potential PET-MAD-S 1.6 (101 atoms): 2,182 s on 16 vCPUs (Intel Xeon).", "r²SCAN relaxations and elastic bands in our DFT code, for a guest in a void, 18 runs (101 atoms): 26 to 110 s each on one H100.", "searches for saddles and their ends with a learned potential, and not DFT, 8 runs (101 atoms): 77 to 192 s each on one shared H100.", "a search for paths on the learned potential PET-MAD-S 1.6, 2 runs (101 atoms): 1,646 to 1,985 s each on 4 vCPUs (AMD EPYC).", "searches for lower electronic states, and single points in r²SCAN, PBEsol and RPBE, in our DFT code, 7 runs (100 to 101 atoms): 33 to 87 s each on one H100.", "r²SCAN relaxation of an element's crystal in our DFT code (1 atoms): 7 s on 8 vCPUs (AMD EPYC).", "PBEsol relaxation of an element's crystal in our DFT code (1 atoms): 7 s on 8 vCPUs (AMD EPYC).", "RPBE relaxation of an element's crystal in our DFT code (1 atoms): 7 s on 8 vCPUs (AMD EPYC).", "searches for lower electronic states, and single points in r²SCAN, PBEsol and RPBE, in our DFT code, 2 runs (100 atoms): 31 to 34 s each on one H200."]}